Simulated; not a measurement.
{"series": "the Si 2p line of Si that is bonded to two O and two Si at an interface, from that of the Si there, by the stack", "what_changes": "the stack, and the atom's own place and strain", "about": "These values are gathered from the members' own records, and the series may have further members that aren't given here. A pair of members is compared in the methods that have both. The methods disagree on it if two put it in opposite orders, each by more than any stated margin, and it's otherwise too close to tell if one is within that margin. Signs are counted likewise. A percentage is null where the mean size is within the margin. Agreement between methods doesn't show that they're right.", "quantities": [{"quantity": "its shift, in eV", "methods_and_checks": ["XPS binding energies by ΔSCF in VASP 6.6.1, with plane waves to 420 eV and PAW potentials, in the screened hybrid HSE06, the meta-GGA r²SCAN and the GGA PBEsol, each self-consistent. A binding energy is the total energy with one core electron taken from one atom, less the ground state's, with the atoms held. The valence electrons relax about the hole. The hole is spherical and has no spin, and the other core electrons are frozen, so there are no multiplets, spin–orbit splittings, satellites or widths. The structures were relaxed beforehand in our DFT code's HSE06. The runs have the one k-point (¼, ¼, ¼). The electron leaves the cell, and the hole's periodic images are removed by this study's own solution of Komsa and Pasquarello's model, with the layers' calculated optical permittivities. That leaves a lone hole at its nearest interface, with the thick layer on each side going on for ever, and with any layer of under 8.5 Å between them as it is. No layer has free carriers. Each binding energy is calculated as a difference from the same line in a gas, and put on an absolute scale by the measured Si 2p at 107.3 eV in SiH₄ (as given in Ozaki, arXiv:1607.05544, 2016). A shift uses no measured value. The valence edge of Si is its bulk's, at the layer's middle in the clean stack, in each functional's own bands, and a crystal's includes spin–orbit coupling. Its distance from this cell's last filled level is our DFT code's, with r²SCAN's for PBEsol. A measurement from the Fermi level is higher by that level's height over the edge. Against measurements, this study's HSE06 values (r²SCAN's at metals) were off on average by 0.32 eV (28.4%) in 55 shifts of atoms at interfaces or defects (with the right sign in 50 of the 51 of 0.3 eV or more), 0.33 eV (12.1%) in 16 shifts between layers (with the right sign in 16 of the 16 of 0.3 eV or more) and 0.42 eV (42% of a typical shift of 1 eV) in 38 lines counted from another element's or from a metal's Fermi level. Our marks are 25% with nine right signs in ten for each of the first two groups, and 0.5 eV for the third. By those, the first misses. Without GeO₂'s values, whose miss led us to change Ge's PAW file, the first group was 0.29 eV (26.6%) off, and the first misses. 49 more measured values have no calculated one. A measured peak's assignment to a bonding is itself often inferred, and some were measured on another shell, as Ga's and Ge's 3d. Of the shifts in the first two groups, Si's 36 were 0.20 eV (10.8%) off. As a test of the frozen core, HSE06's shifts between gas molecules were set against all-electron ΔSCF in PySCF: Si 2p was, on average over 5 shifts, 0.26 eV (12%) too large. Each value is one atom's, in one small model, and atoms of one bonding differ by a few tenths of an eV in a glass. The core is frozen but for the hole."], "members": [{"member": "Si101 in a stack of HfO₂ on Si(001), 0.5 Å into the Si from interface 1", "HSE06": 1.67, "r²SCAN": 1.7, "PBEsol": 1.49}, {"member": "Si102 in a stack of Al₂O₃ on Si(001), 0.3 Å into the Si from interface 1", "note": "The disorder of so small a cell leaves a built-in field of about 0.7 V/nm in the film, in HSE06, which shifts its levels with depth.", "HSE06": 1.79, "r²SCAN": 1.82, "PBEsol": 1.59}, {"member": "Si105 in a stack of SiO₂ on Si(001) (model 3), 0.6 Å into the amorphous SiO₂ from interface 1", "note": "The disorder of so small a cell leaves a built-in field of about 0.5 V/nm in the film, in HSE06, which shifts its levels with depth.", "HSE06": 1.82, "r²SCAN": 1.85, "PBEsol": 1.64}, {"member": "Si105 in a stack of SiO₂ on squeezed Si(001), 0.7 Å into the amorphous SiO₂ from interface 1", "note": "The disorder of so small a cell leaves a built-in field of about 0.5 V/nm in the film, in HSE06, which shifts its levels with depth.", "HSE06": 1.9, "r²SCAN": 1.93, "PBEsol": 1.71}, {"member": "Si105 in a stack of SiO₂ on stretched Si(001), 0.6 Å into the amorphous SiO₂ from interface 1", "note": "The disorder of so small a cell leaves a built-in field of about 0.5 V/nm in the film, in HSE06, which shifts its levels with depth.", "HSE06": 1.75, "r²SCAN": 1.79, "PBEsol": 1.57}, {"member": "Si117 in a stack of Si₄O₅N₂ on Si(001), 0.5 Å into the Si from interface 1", "HSE06": 2.22, "r²SCAN": 2.23, "PBEsol": 1.97}, {"member": "Si130 in a stack of SiO₂ on Si(110) (model 2), 1.5 Å into the Si from interface 1", "HSE06": 1.7, "r²SCAN": 1.74, "PBEsol": 1.55}, {"member": "Si131 in a stack of SiO₂ on Si(001) (model 2), 0.1 Å into the amorphous SiO₂ from interface 1", "HSE06": 1.83, "r²SCAN": 1.87, "PBEsol": 1.66}, {"member": "Si14 in a stack of SiO₂ on Si(001) (model 4), 2.3 Å into the Si from interface 2", "HSE06": 1.69, "r²SCAN": 1.74, "PBEsol": 1.53}, {"member": "Si4 in a stack of La-doped HfO₂/SiO₂ on Si(001), 0.4 Å into the Si from interface 4", "HSE06": 1.81, "r²SCAN": 1.85, "PBEsol": 1.64}, {"member": "Si4 in a stack of nitrided SiO₂ on Si(001), 0.7 Å into the Si from interface 2", "HSE06": 1.72, "r²SCAN": 1.77, "PBEsol": 1.56}, {"member": "Si5 in a stack of SiO₂ on Si(001), 0.6 Å into the Si from interface 2", "HSE06": 1.92, "r²SCAN": 1.96, "PBEsol": 1.74}, {"member": "Si7 in a stack of HfO₂/SiO₂ on Si(001) (model 2), 0.5 Å into the Si from interface 4", "note": "The disorder of so small a cell leaves a built-in field of about 0.6 V/nm in the film, in HSE06, which shifts its levels with depth.", "HSE06": 1.71, "r²SCAN": 1.76, "PBEsol": 1.57}, {"member": "Si8 in a stack of HfO₂/SiO₂ on Si(001), 0.3 Å into the Si from interface 4", "HSE06": 1.81, "r²SCAN": 1.85, "PBEsol": 1.64}, {"member": "Si8 in a stack of Hf₀.₅Zr₀.₅O₂/SiO₂ on Si(001), 0.3 Å into the Si from interface 4", "HSE06": 1.81, "r²SCAN": 1.85, "PBEsol": 1.64}, {"member": "Si8 in a stack of SiO₂ on Si(001) (model 2), 0.8 Å into the Si from interface 2", "HSE06": 2.04, "r²SCAN": 2.06, "PBEsol": 1.84}, {"member": "Si8 in a stack of ZrO₂/SiO₂ on Si(001), 0.3 Å into the Si from interface 4", "HSE06": 1.81, "r²SCAN": 1.85, "PBEsol": 1.64}, {"member": "Si89 in a stack of Al-doped HfO₂/SiO₂ on Si(001), 0.5 Å into the Si from interface 1", "HSE06": 1.66, "r²SCAN": 1.71, "PBEsol": 1.52}, {"member": "Si89 in a stack of Al₂O₃/SiO₂ on Si(001), 0.5 Å into the Si from interface 1", "HSE06": 1.78, "r²SCAN": 1.81, "PBEsol": 1.6}, {"member": "Si94 in a stack of HfO₂/nitrided SiO₂ on Si(001), 0.5 Å into the Si from interface 1", "HSE06": 1.6, "r²SCAN": 1.65, "PBEsol": 1.46}, {"member": "Si98 in a stack of HfSiO₄ on Si(001), 0.4 Å into the Si from interface 1", "HSE06": 1.64, "r²SCAN": 1.68, "PBEsol": 1.46}], "agreement": {"margin": 0.1, "all methods": {"on_each_member's_sign": {"agree": 21, "disagree": 0}, "on_each_pair's_order": {"agree": 99, "disagree": 0, "too_close_to_tell": 111}}, "r²SCAN against HSE06": {"on_each_member's_sign": {"agree": 21, "disagree": 0}, "on_each_pair's_order": {"agree": 112, "disagree": 0, "too_close_to_tell": 98}, "mean_difference": 0.0376, "mean_absolute_difference_as_percent_of_the_mean_size": 2.1, "mean_absolute_difference_in_changes_between_members_as_percent_of_their_mean_size": 7.5}, "PBEsol against HSE06": {"on_each_member's_sign": {"agree": 21, "disagree": 0}, "on_each_pair's_order": {"agree": 99, "disagree": 0, "too_close_to_tell": 111}, "mean_difference": -0.174, "mean_absolute_difference_as_percent_of_the_mean_size": 9.7, "mean_absolute_difference_in_changes_between_members_as_percent_of_their_mean_size": 17.3}}}]}